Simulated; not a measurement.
{"formula": "TiV2PdN", "space_group": "P4/mmm", "property": "electric field gradients and quadrupole couplings", "method": {"name": "r²SCAN", "program": "dft", "known_error": "In our tests on 74 crystals, none a known magnet or with a U, 83 quadrupole couplings lay typically 10% from the measured ones, but small ones can be far off, and in four salts with nearly degenerate d orbitals Fe's Mössbauer splittings were mostly 1.6 to 3 times too large."}, "notes": ["The gradients are for atoms at rest. Vzz is the tensor's principal value of largest size. A coupling is the size of eQVzz/h, for the isotope's tabulated quadrupole moment Q (Stone, IAEA, INDC(NDS)-0833, 2021).", "The remaining notes are on the crystal's structure and ground state.", "r²SCAN can give a metal moments that are too large, or that the real one lacks, and can choose the wrong order."], "caution": "Some of these results are doubtful; see the notes after them.", "structure": {"cell": {"a": 3.936, "c": 4.138}, "sites": [["Ti", "1a", 0, 0, 0], ["V", "2e", 0, 0.5, 0.5], ["Pd", "1c", 0.5, 0.5, 0], ["N", "1b", 0, 0, 0.5]], "relaxed_in": "r²SCAN", "starting_structure": "a calculated one from the Alexandria database"}, "values": {"sites": {"Ti": {"Vzz_1e21_V_per_m2": -6.72, "asymmetry": 0.13, "isotope": "49Ti", "quadrupole_coupling_size_MHz": 40.1, "highest_NQR_line_MHz": 8.58}, "V": {"Vzz_1e21_V_per_m2": -6.91, "asymmetry": 0.01, "Vzz_axis": "at right angles to c (towards a neighbouring N)", "isotope": "51V", "quadrupole_coupling_size_MHz": 8.69, "highest_NQR_line_MHz": 1.86}, "Pd": {"Vzz_1e21_V_per_m2": null}, "N": {"Vzz_1e21_V_per_m2": 0.56, "asymmetry": 0.57, "isotope": "14N", "quadrupole_coupling_size_MHz": 0.276, "highest_NQR_line_MHz": 0.246}}}, "ground_state": {"method": "r²SCAN", "program": "dft", "energy_above_hull_meV_per_atom": 37, "magnetic_order": "antiferromagnetic"}, "notes_on_the_results": {"notes": ["In 10²¹ V/m², Vzz comes out as −2.92 (asymmetry 0.00) at Pd. That isn't given as a value, since it's what is left of large parts that cancel, on which our codes have disagreed.", "Among the atoms of V, Vzz lies along 2 different directions.", "By Löwdin's projections, V's d orbitals hold 3.84 electrons, and dxy + dx²−y² − (dxz + dyz)/2 − dz² is +0.12, with z along the axis of Vzz. These counts move charge from anions to cations, so they compare only between sites with like neighbours, and to about 0.03 electron. A positive imbalance makes Vzz more positive, but uneven p orbitals, which aren't counted, often outweigh it.", "At Ti and N, a coarser mesh of k-points may change the gradient by up to a quarter, or by 0.04 × 10²¹ V/m² where it is small.", "The gradients are those of the magnetic state, whose order, uneven filling of the orbitals or slight distortion can give a site a gradient or an asymmetry that the structure's symmetry forbids. Where it makes a site's atoms differ, the largest is given. Vzz runs from −2.92 to −2.73 at Pd. An NQR line leaves out the hyperfine field of that order, which would split it.", "The remaining notes are on the crystal's structure and ground state.", "In its magnetic order, a distortion shifts atoms by up to 0.02 Å, which is averaged out in the structure that is given."]}, "run_times": {"this_property": ["r²SCAN single point with electric field gradients, 2 runs (20 atoms, spin-polarised): 24 s (350 k-points) and 41 s (704 k-points) on 16 vCPUs (AMD EPYC).", "r²SCAN single point (20 atoms, 350 k-points, spin-polarised): 33 s on 16 vCPUs (AMD EPYC).", "Together these used 26 vCPU-minutes."]}}